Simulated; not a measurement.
{"formula": "Tl3Hg2PaSe6", "space_group": "C2/m", "property": "electric field gradients and quadrupole couplings", "method": {"name": "r²SCAN+rVV10", "program": "dft", "known_error": "These runs use's own PAW data, which differ from the ground state's."}, "notes": ["The gradients are for atoms at rest. Vzz is the tensor's principal value of largest size. A coupling is the size of eQVzz/h, for the isotope's tabulated quadrupole moment Q (Stone, IAEA, INDC(NDS)-0833, 2021). A site's number counts its element's sites in the structure's order.", "Spin–orbit coupling is left out, which can move the gradients at and beside Tl, Hg and Pa. In our tests it moved some heavy elements' by next to nothing, and Bi's in Bi₂Se₃ by over half.", "We haven't compared a gradient at Tl1, Tl2 and Hg with measurement, so the known error doesn't cover it.", "The remaining notes are on the crystal's structure and ground state.", "Few compounds of Pa have been made, so a missing competing phase is likelier than usual.", "Without spin–orbit coupling, a narrow gap in r²SCAN+rVV10 of a compound of Sb, Te, Hg or Tl can be too wide as well as too narrow."], "values": {"sites": {"Tl1": {"Vzz_1e21_V_per_m2": -7.28, "asymmetry": 0.64}, "Tl2": {"Vzz_1e21_V_per_m2": 14.3, "asymmetry": 0.36}, "Hg": {"Vzz_1e21_V_per_m2": -45.3, "asymmetry": 0.01, "Vzz_axis": "towards a neighbouring Se", "isotope": "201Hg", "quadrupole_coupling_size_MHz": 424, "highest_NQR_line_MHz": 212}, "Pa": {"Vzz_1e21_V_per_m2": -22.4, "asymmetry": 0.23}, "Se1": {"Vzz_1e21_V_per_m2": -7.12, "asymmetry": 0.15}, "Se2": {"Vzz_1e21_V_per_m2": 26.5, "asymmetry": 0.11}}}, "structure": {"cell": {"a": 6.855, "b": 13.139, "c": 7.907, "beta": 103.01}, "sites": [["Tl", "2a", 0, 0, 0], ["Tl", "4g", 0, 0.322, 0], ["Hg", "4h", 0, 0.1569, 0.5], ["Pa", "2d", 0, 0.5, 0.5], ["Se", "4i", 0.308, 0, 0.7613], ["Se", "8j", 0.2516, 0.3481, 0.6932]], "relaxed_in": "r²SCAN+rVV10", "starting_structure": "a calculated one from the Alexandria database"}, "ground_state": {"method": "r²SCAN+rVV10", "program": "dft", "energy_above_hull_meV_per_atom": 2, "magnetic_order": "none"}, "run_times": {"this_property": ["r²SCAN+rVV10 single point with electric field gradients (12 atoms, 108 k-points): 44 s on 4 vCPUs (Intel Xeon)."]}}